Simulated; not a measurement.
{"material": "amorphous Y₀.₆Be₀.₄O₁.₃ on GaN", "family": "amorphous insulators on GaN and silicon carbide", "design": {"channel": "GaN", "host": "Y", "guest": "Be", "share": 0.4, "nitrogen": 0}, "what": "one periodic stack of amorphous Y₀.₆Be₀.₄O₁.₃ and GaN(0001), with two interfaces", "formula": "Be20Ga120Y30H18N120O74", "method": "Quenched from the melt with the learned potential PET-MAD, and partly relaxed in r²SCAN with the channel's inner planes held. The barriers use this stack's line-up, HSE06 edges for the channel, and dielectric-dependent PBE0 edges for the vibrating glass. The channel is two mirrored halves, whose backs are capped with hydrogen and face each other across a gap.", "check_against_measurements": {"summary": "Barriers for holes were compared with 18 photoemission values from three groups, mostly of simple oxides on GaN. A change of insulator within one group's values was 0.63 eV off, against 1.03 eV for predicting no change, but among the metal oxides alone it was hardly better than predicting no change. Barriers for electrons failed the same check (1.6 eV off, no better than no change), and oxynitrides, the interface's own dipole and the other properties are unchecked.", "properties": {"barrier for holes": {"bar": "missed, with an error in a change of 0.63 eV, where 0.5 was allowed and predicting no change gives 1.03", "least_change_taken_as_resolved": "0.65 eV"}}, "failed": {"barrier for electrons": "an error in a change of 1.63 eV, against a bar of 0.50 and 1.60 for predicting no change"}}, "known_limit": "Against 12 measured cases on GaN and SiC, ten of this method's conduction edges were within about 0.8 eV, as often high as low. MgO's was about 3 eV too low, and that of an oxide of Al and Ti 1.5 eV too high. So a change in the barrier for electrons between insulators was no better than predicting none.", "caveats": ["By our own rule, a cell is partly crystallised if its cations' strongest Bragg peak is over half a perfect crystal's. Glassy ones have 0.15 to 0.4 of it, and some lie between.", "The hybrid's gaps of these glasses can miss those of real films by about 2 eV either way. Silica's is 9.9 eV against a measured 8.9 (Afanas'ev and Stesmans, 2000), and MgO's barriers on GaN are 2.3 eV for holes and 0.1 for electrons, against a measured 1.2 and 2.8 (Supardan and colleagues, 2019)."], "quench_ps": 13.8, "partly_crystallised": false, "strongest_bragg_peak_of_the_cations": 0.182, "barriers_ev": {"electrons": 1.77, "holes": 1.421}, "r2scan_gap_at_one_k_point_ev": 2.396, "largest_force_left_ev_angstrom": 0.07, "structure_from_learned_potential": {"lattice_angstrom": [[9.567, 5.524, 0.0], [-9.567, 5.524, 0.0], [0.0, 0.0, 45.703]], "sites_fractional": [["Ga", 0.9989, 0.5046, 0.6154], ["Ga", 0.1609, 0.832, 0.6159], ["Ga", 0.0021, 0.0043, 0.6145], ["Ga", 0.1635, 0.3338, 0.6136], ["Ga", 0.3348, 0.6695, 0.6146], ["Ga", 0.3334, 0.1695, 0.6108], ["Ga", 0.4902, 0.4969, 0.6125], ["Ga", 0.6712, 0.8309, 0.6137], ["Ga", 0.4915, 0.0003, 0.6172], ["Ga", 0.6662, 0.3356, 0.6117], ["Ga", 0.8255, 0.6606, 0.6142], ["Ga", 0.8298, 0.1609, 0.6119], ["N", 0.1671, 0.6689, 0.6011], ["N", 0.3269, 0.9968, 0.6003], ["N", 0.1646, 0.1685, 0.5988], ["N", 0.3273, 0.5012, 0.599], ["N", 0.5033, 0.8381, 0.6017], ["N", 0.5011, 0.337, 0.5984], ["N", 0.6603, 0.6608, 0.5998], ["N", 0.8352, 0.998, 0.5985], ["N", 0.6612, 0.1635, 0.6005], ["N", 0.8346, 0.5013, 0.5989], ["N", 0.9945, 0.8311, 0.6013], ["N", 0.996, 0.3352, 0.6013], ["Ga", 0.1668, 0.667, 0.5579], ["Ga", 0.3326, 0.9987, 0.5574], ["Ga", 0.1657, 0.1666, 0.5566], ["Ga", 0.3324, 0.5003, 0.5568], ["Ga", 0.5007, 0.8346, 0.5582], ["Ga", 0.5005, 0.3343, 0.5562], ["Ga", 0.6661, 0.6659, 0.557], ["Ga", 0.834, 0.9994, 0.5566], ["Ga", 0.665, 0.1654, 0.5574], ["Ga", 0.8342, 0.5007, 0.5568], ["Ga", 0.9995, 0.8332, 0.5579], ["Ga", 0.9998, 0.3343, 0.5576], ["N", 0.0, 0.5, 0.5431], ["N", 0.1667, 0.8333, 0.5431], ["N", 0.0, 0.0, 0.5431], ["N", 0.1667, 0.3333, 0.5431], ["N", 0.3333, 0.6667, 0.5431], ["N", 0.3333, 0.1667, 0.5431], ["N", 0.5, 0.5, 0.5431], ["N", 0.6667, 0.8333, 0.5431], ["N", 0.5, 0.0, 0.5431], ["N", 0.6667, 0.3333, 0.5431], ["N", 0.8333, 0.6667, 0.5431], ["N", 0.8333, 0.1667, 0.5431], ["Ga", 0.0, 0.5, 0.5003], ["Ga", 0.1667, 0.8333, 0.5003], ["Ga", 0.0, 0.0, 0.5003], ["Ga", 0.1667, 0.3333, 0.5003], ["Ga", 0.3333, 0.6667, 0.5003], ["Ga", 0.3333, 0.1667, 0.5003], ["Ga", 0.5, 0.5, 0.5003], ["Ga", 0.6667, 0.8333, 0.5003], ["Ga", 0.5, 0.0, 0.5003], ["Ga", 0.6667, 0.3333, 0.5003], ["Ga", 0.8333, 0.6667, 0.5003], ["Ga", 0.8333, 0.1667, 0.5003], ["N", 0.1667, 0.6667, 0.4862], ["N", 0.3333, 1.0, 0.4862], ["N", 0.1667, 0.1667, 0.4862], ["N", 0.3333, 0.5, 0.4862], ["N", 0.5, 0.8333, 0.4862], ["N", 0.5, 0.3333, 0.4862], ["N", 0.6667, 0.6667, 0.4862], ["N", 0.8333, 1.0, 0.4862], ["N", 0.6667, 0.1667, 0.4862], ["N", 0.8333, 0.5, 0.4862], ["N", 0.0, 0.8333, 0.4862], ["N", 1.0, 0.3333, 0.4862], ["Ga", 0.1667, 0.6667, 0.4434], ["Ga", 0.3333, 1.0, 0.4434], ["Ga", 0.1667, 0.1667, 0.4434], ["Ga", 0.3333, 0.5, 0.4434], ["Ga", 0.5, 0.8333, 0.4434], ["Ga", 0.5, 0.3333, 0.4434], ["Ga", 0.6667, 0.6667, 0.4434], ["Ga", 0.8333, 1.0, 0.4434], ["Ga", 0.6667, 0.1667, 0.4434], ["Ga", 0.8333, 0.5, 0.4434], ["Ga", 0.0, 0.8333, 0.4434], ["Ga", 1.0, 0.3333, 0.4434], ["N", 0.0, 0.5, 0.4294], ["N", 0.1667, 0.8333, 0.4294], ["N", 0.0, 0.0, 0.4294], ["N", 0.1667, 0.3333, 0.4294], ["N", 0.3333, 0.6667, 0.4294], ["N", 0.3333, 0.1667, 0.4294], ["N", 0.5, 0.5, 0.4294], ["N", 0.6667, 0.8333, 0.4294], ["N", 0.5, 0.0, 0.4294], ["N", 0.6667, 0.3333, 0.4294], ["N", 0.8333, 0.6667, 0.4294], ["N", 0.8333, 0.1667, 0.4294], ["Ga", 0.0, 0.5, 0.3866], ["Ga", 0.1667, 0.8333, 0.3866], ["Ga", 0.0, 0.0, 0.3866], ["Ga", 0.1667, 0.3333, 0.3866], ["Ga", 0.3333, 0.6667, 0.3866], ["Ga", 0.3333, 0.1667, 0.3866], ["Ga", 0.5, 0.5, 0.3866], ["Ga", 0.6667, 0.8333, 0.3866], ["Ga", 0.5, 0.0, 0.3866], ["Ga", 0.6667, 0.3333, 0.3866], ["Ga", 0.8333, 0.6667, 0.3866], ["Ga", 0.8333, 0.1667, 0.3866], ["N", 0.1667, 0.6667, 0.3726], ["N", 0.3333, 1.0, 0.3726], ["N", 0.1667, 0.1667, 0.3726], ["N", 0.3333, 0.5, 0.3726], ["N", 0.5, 0.8333, 0.3726], ["N", 0.5, 0.3333, 0.3726], ["N", 0.6667, 0.6667, 0.3726], ["N", 0.8333, 1.0, 0.3726], ["N", 0.6667, 0.1667, 0.3726], ["N", 0.8333, 0.5, 0.3726], ["N", 0.0, 0.8333, 0.3726], ["N", 1.0, 0.3333, 0.3726], ["H", 0.3333, 1.0, 0.3503], ["H", 0.1667, 0.1667, 0.3503], ["H", 0.3333, 0.5, 0.3503], ["H", 0.5, 0.8333, 0.3503], ["H", 0.6667, 0.6667, 0.3503], ["H", 0.6667, 0.1667, 0.3503], ["H", 0.8333, 0.5, 0.3503], ["H", 0.0, 0.8333, 0.3503], ["H", 1.0, 0.3333, 0.3503], ["Ga", 0.0052, 0.4999, 0.0012], ["Ga", 0.1716, 0.8297, 0.9997], ["Ga", 0.0058, 0.9897, 0.9991], ["Ga", 0.1735, 0.3342, 0.0014], ["Ga", 0.3383, 0.6679, 0.9982], ["Ga", 0.3363, 0.1671, 0.0003], ["Ga", 0.5046, 0.4976, 0.9989], ["Ga", 0.671, 0.8378, 0.9992], ["Ga", 0.4965, 0.9942, 0.0006], ["Ga", 0.67, 0.3271, 0.9988], ["Ga", 0.8406, 0.6609, 0.9992], ["Ga", 0.8441, 0.1652, 0.0022], ["N", 0.1716, 0.6648, 0.0142], ["N", 0.3341, 0.0001, 0.0145], ["N", 0.1666, 0.1639, 0.0138], ["N", 0.3396, 0.5013, 0.0132], ["N", 0.503, 0.8309, 0.0144], ["N", 0.5063, 0.3331, 0.0137], ["N", 0.6724, 0.6676, 0.012], ["N", 0.842, 0.997, 0.0139], ["N", 0.6705, 0.1606, 0.0132], ["N", 0.8349, 0.4934, 0.0141], ["N", 0.0039, 0.8257, 0.0144], ["N", 0.0069, 0.3339, 0.0154], ["Ga", 0.1678, 0.6668, 0.0567], ["Ga", 0.3332, 1.0, 0.0568], ["Ga", 0.1661, 0.1659, 0.0567], ["Ga", 0.3346, 0.501, 0.0564], ["Ga", 0.5003, 0.8327, 0.0567], ["Ga", 0.5012, 0.3337, 0.0564], ["Ga", 0.6677, 0.667, 0.0557], ["Ga", 0.8346, 0.9989, 0.0567], ["Ga", 0.6668, 0.166, 0.0565], ["Ga", 0.8331, 0.4991, 0.0567], ["Ga", 0.0004, 0.8321, 0.0567], ["Ga", 0.0011, 0.3337, 0.0575], ["N", 0.0, 0.5, 0.0708], ["N", 0.1667, 0.8333, 0.0708], ["N", 0.0, 0.0, 0.0708], ["N", 0.1667, 0.3333, 0.0708], ["N", 0.3333, 0.6667, 0.0708], ["N", 0.3333, 0.1667, 0.0708], ["N", 0.5, 0.5, 0.0708], ["N", 0.6667, 0.8333, 0.0708], ["N", 0.5, 0.0, 0.0708], ["N", 0.6667, 0.3333, 0.0708], ["N", 0.8333, 0.6667, 0.0708], ["N", 0.8333, 0.1667, 0.0708], ["Ga", 0.0, 0.5, 0.1137], ["Ga", 0.1667, 0.8333, 0.1137], ["Ga", 0.0, 0.0, 0.1137], ["Ga", 0.1667, 0.3333, 0.1137], ["Ga", 0.3333, 0.6667, 0.1137], ["Ga", 0.3333, 0.1667, 0.1137], ["Ga", 0.5, 0.5, 0.1137], ["Ga", 0.6667, 0.8333, 0.1137], ["Ga", 0.5, 0.0, 0.1137], ["Ga", 0.6667, 0.3333, 0.1137], ["Ga", 0.8333, 0.6667, 0.1137], ["Ga", 0.8333, 0.1667, 0.1137], ["N", 0.1667, 0.6667, 0.1277], ["N", 0.3333, 1.0, 0.1277], ["N", 0.1667, 0.1667, 0.1277], ["N", 0.3333, 0.5, 0.1277], ["N", 0.5, 0.8333, 0.1277], ["N", 0.5, 0.3333, 0.1277], ["N", 0.6667, 0.6667, 0.1277], ["N", 0.8333, 1.0, 0.1277], ["N", 0.6667, 0.1667, 0.1277], ["N", 0.8333, 0.5, 0.1277], ["N", 0.0, 0.8333, 0.1277], ["N", 1.0, 0.3333, 0.1277], ["Ga", 0.1667, 0.6667, 0.1705], ["Ga", 0.3333, 1.0, 0.1705], ["Ga", 0.1667, 0.1667, 0.1705], ["Ga", 0.3333, 0.5, 0.1705], ["Ga", 0.5, 0.8333, 0.1705], ["Ga", 0.5, 0.3333, 0.1705], ["Ga", 0.6667, 0.6667, 0.1705], ["Ga", 0.8333, 1.0, 0.1705], ["Ga", 0.6667, 0.1667, 0.1705], ["Ga", 0.8333, 0.5, 0.1705], ["Ga", 0.0, 0.8333, 0.1705], ["Ga", 1.0, 0.3333, 0.1705], ["N", 0.0, 0.5, 0.1845], ["N", 0.1667, 0.8333, 0.1845], ["N", 0.0, 0.0, 0.1845], ["N", 0.1667, 0.3333, 0.1845], ["N", 0.3333, 0.6667, 0.1845], ["N", 0.3333, 0.1667, 0.1845], ["N", 0.5, 0.5, 0.1845], ["N", 0.6667, 0.8333, 0.1845], ["N", 0.5, 0.0, 0.1845], ["N", 0.6667, 0.3333, 0.1845], ["N", 0.8333, 0.6667, 0.1845], ["N", 0.8333, 0.1667, 0.1845], ["Ga", 0.0, 0.5, 0.2273], ["Ga", 0.1667, 0.8333, 0.2273], ["Ga", 0.0, 0.0, 0.2273], ["Ga", 0.1667, 0.3333, 0.2273], ["Ga", 0.3333, 0.6667, 0.2273], ["Ga", 0.3333, 0.1667, 0.2273], ["Ga", 0.5, 0.5, 0.2273], ["Ga", 0.6667, 0.8333, 0.2273], ["Ga", 0.5, 0.0, 0.2273], ["Ga", 0.6667, 0.3333, 0.2273], ["Ga", 0.8333, 0.6667, 0.2273], ["Ga", 0.8333, 0.1667, 0.2273], ["N", 0.1667, 0.6667, 0.2413], ["N", 0.3333, 1.0, 0.2413], ["N", 0.1667, 0.1667, 0.2413], ["N", 0.3333, 0.5, 0.2413], ["N", 0.5, 0.8333, 0.2413], ["N", 0.5, 0.3333, 0.2413], ["N", 0.6667, 0.6667, 0.2413], ["N", 0.8333, 1.0, 0.2413], ["N", 0.6667, 0.1667, 0.2413], ["N", 0.8333, 0.5, 0.2413], ["N", 0.0, 0.8333, 0.2413], ["N", 1.0, 0.3333, 0.2413], ["H", 0.3333, 1.0, 0.2636], ["H", 0.1667, 0.1667, 0.2636], ["H", 0.3333, 0.5, 0.2636], ["H", 0.5, 0.8333, 0.2636], ["H", 0.6667, 0.6667, 0.2636], ["H", 0.6667, 0.1667, 0.2636], ["H", 0.8333, 0.5, 0.2636], ["H", 0.0, 0.8333, 0.2636], ["H", 1.0, 0.3333, 0.2636], ["O", 0.8175, 0.5845, 0.8278], ["O", 0.0406, 0.9653, 0.9597], ["O", 0.0783, 0.9147, 0.7144], ["O", 0.9896, 0.5369, 0.656], ["Y", 0.8235, 0.1829, 0.7965], ["O", 0.3635, 0.9464, 0.72], ["Y", 0.9111, 0.8327, 0.6798], ["Be", 0.7244, 0.9687, 0.6636], ["O", 0.8575, 0.1979, 0.8444], ["O", 0.5428, 0.6522, 0.9039], ["O", 0.7906, 0.7936, 0.853], ["O", 0.3498, 0.2026, 0.65], ["O", 0.499, 0.6257, 0.8444], ["O", 0.0174, 0.0408, 0.8351], ["Y", 0.6629, 0.1641, 0.8706], ["O", 0.3134, 0.9641, 0.7814], ["Y", 0.0106, 0.1832, 0.6855], ["Y", 0.4961, 0.1366, 0.7521], ["O", 0.8542, 0.9592, 0.7104], ["O", 0.7162, 0.8358, 0.6531], ["O", 0.2157, 0.5507, 0.8938], ["O", 0.4959, 0.1362, 0.9026], ["O", 0.1031, 0.2242, 0.732], ["Be", 0.1481, 0.9259, 0.9451], ["Y", 0.1398, 0.1608, 0.935], ["O", 0.6283, 0.9364, 0.8394], ["O", 0.2157, 0.0043, 0.9153], ["Y", 0.8405, 0.461, 0.9323], ["Be", 0.701, 0.9192, 0.7141], ["Y", 0.2086, 0.1363, 0.8668], ["Y", 0.6775, 0.0541, 0.9399], ["O", 0.6118, 0.0469, 0.7737], ["O", 0.3095, 0.2679, 0.6969], ["Y", 0.6861, 0.1905, 0.6802], ["O", 0.0239, 0.0178, 0.6552], ["O", 0.8428, 0.6396, 0.9591], ["Y", 0.9746, 0.4682, 0.7216], ["O", 0.1578, 0.3466, 0.9592], ["O", 0.7965, 0.4739, 0.6992], ["Be", 0.9943, 0.49, 0.7794], ["Y", 0.8477, 0.01, 0.8654], ["O", 0.8826, 0.1837, 0.9614], ["O", 0.3338, 0.7841, 0.8475], ["O", 0.6897, 0.3582, 0.6519], ["O", 0.4775, 0.9704, 0.9607], ["O", 0.4867, 0.7753, 0.7856], ["O", 0.4109, 0.5884, 0.7026], ["O", 0.89, 0.2693, 0.7012], ["Be", 0.2462, 0.2303, 0.7275], ["O", 0.2512, 0.1675, 0.8062], ["O", 0.6887, 0.8663, 0.9588], ["O", 0.9846, 0.6082, 0.7625], ["O", 0.149, 0.824, 0.6574], ["Y", 0.6531, 0.7815, 0.8121], ["O", 0.5065, 0.505, 0.9579], ["Be", 0.9027, 0.5078, 0.8315], ["Y", 0.4136, 0.7987, 0.6965], ["Y", 0.3782, 0.441, 0.8191], ["Y", 0.4903, 0.3041, 0.9296], ["O", 0.3078, 0.3924, 0.7708], ["O", 0.1711, 0.3229, 0.6541], ["Y", 0.1559, 0.8209, 0.7449], ["Y", 0.4909, 0.7837, 0.8762], ["O", 0.8417, 0.3064, 0.9008], ["O", 0.3495, 0.8532, 0.9108], ["O", 0.0053, 0.5389, 0.8561], ["Be", 0.1071, 0.6768, 0.6716], ["Y", 0.1763, 0.7317, 0.8775], ["Y", 0.042, 0.3662, 0.8713], ["O", 0.1472, 0.9015, 0.8572], ["O", 0.8148, 0.1201, 0.6516], ["O", 0.7339, 0.3376, 0.7507], ["O", 0.0318, 0.1937, 0.7871], ["O", 0.5037, 0.2995, 0.7877], ["O", 0.0008, 0.4668, 0.9612], ["O", 0.7761, 0.9474, 0.7781], ["O", 0.5494, 0.1526, 0.8299], ["O", 0.4902, 0.357, 0.8443], ["O", 0.3172, 0.3127, 0.9067], ["Be", 0.1262, 0.319, 0.7636], ["O", 0.6676, 0.3079, 0.958], ["Be", 0.3574, 0.0004, 0.9102], ["Y", 0.6457, 0.5645, 0.8651], ["O", 0.689, 0.5022, 0.9075], ["Be", 0.687, 0.3935, 0.7249], ["Be", 0.3835, 0.5634, 0.6697], ["O", 0.4424, 0.4765, 0.6531], ["Y", 0.3344, 0.5225, 0.9282], ["O", 0.1508, 0.6724, 0.704], ["Be", 0.0093, 0.3338, 0.9584], ["Be", 0.2966, 0.3009, 0.6632], ["Y", 0.7273, 0.4895, 0.7813], ["Be", 0.339, 0.8266, 0.9472], ["O", 0.6388, 0.9691, 0.6902], ["O", 0.0595, 0.4183, 0.762], ["O", 0.1777, 0.3105, 0.8406], ["Y", 0.4887, 0.5894, 0.7477], ["O", 0.8066, 0.6316, 0.655], ["O", 0.6145, 0.4921, 0.7317], ["Y", 0.4467, 0.9266, 0.8119], ["O", 0.3399, 0.6851, 0.958], ["Y", 0.6896, 0.6839, 0.939], ["Y", 0.9826, 0.8294, 0.8277], ["Y", 0.9739, 0.013, 0.7539], ["Be", 0.2205, 0.0337, 0.7862], ["Be", 0.1076, 0.1778, 0.8156], ["O", 0.6021, 0.5914, 0.7886], ["O", 0.3469, 0.6677, 0.6549], ["Be", 0.8306, 0.5039, 0.6649], ["O", 0.0604, 0.91, 0.7813], ["O", 0.4681, 0.0135, 0.6574], ["Y", 0.2962, 0.0368, 0.6831], ["O", 0.0335, 0.1407, 0.8924], ["O", 0.8856, 0.414, 0.8043], ["O", 0.6728, 0.9885, 0.8958], ["O", 0.5843, 0.8233, 0.7346], ["O", 0.288, 0.1535, 0.7509], ["Be", 0.6099, 0.902, 0.7657], ["Y", 0.5569, 0.4219, 0.6846], ["Be", 0.5029, 0.2571, 0.8214], ["O", 0.3287, 0.191, 0.9613], ["O", 0.1963, 0.8321, 0.9594], ["O", 0.5499, 0.2401, 0.7073], ["Be", 0.3426, 0.2619, 0.7771]]}, "structure_after_r2scan": {"lattice_angstrom": [[9.567, 5.524, 0.0], [-9.567, 5.524, 0.0], [0.0, 0.0, 45.703]], "sites_fractional": [["Ga", 0.998, 0.5061, 0.6157], ["Ga", 0.1614, 0.8331, 0.6154], ["Ga", 0.0022, 0.0058, 0.6147], ["Ga", 0.1629, 0.3347, 0.6138], ["Ga", 0.3344, 0.6706, 0.6146], ["Ga", 0.3323, 0.1708, 0.6112], ["Ga", 0.4903, 0.4979, 0.6126], ["Ga", 0.6704, 0.8327, 0.6137], ["Ga", 0.4908, 0.002, 0.6171], ["Ga", 0.6661, 0.3382, 0.6125], ["Ga", 0.8259, 0.6633, 0.6142], ["Ga", 0.829, 0.1624, 0.6121], ["N", 0.1665, 0.6693, 0.601], ["N", 0.3268, 0.9989, 0.6001], ["N", 0.1641, 0.1699, 0.5988], ["N", 0.3271, 0.502, 0.5991], ["N", 0.5026, 0.8395, 0.6017], ["N", 0.5006, 0.3378, 0.5987], ["N", 0.6602, 0.6628, 0.5999], ["N", 0.8351, 0.9998, 0.5987], ["N", 0.661, 0.1661, 0.6008], ["N", 0.8341, 0.5031, 0.5991], ["N", 0.9948, 0.833, 0.6012], ["N", 0.9954, 0.3365, 0.6015], ["Ga", 0.1667, 0.667, 0.5578], ["Ga", 0.3326, 0.9991, 0.5574], ["Ga", 0.1656, 0.1668, 0.5567], ["Ga", 0.3323, 0.5003, 0.5569], ["Ga", 0.5006, 0.8348, 0.5582], ["Ga", 0.5005, 0.3344, 0.5564], ["Ga", 0.6661, 0.6662, 0.5571], ["Ga", 0.8341, 0.9996, 0.5567], ["Ga", 0.6649, 0.1658, 0.5576], ["Ga", 0.8341, 0.5008, 0.557], ["Ga", 0.9995, 0.8335, 0.5579], ["Ga", 0.9998, 0.3345, 0.5577], ["N", 0.0, 0.5, 0.5431], ["N", 0.1667, 0.8333, 0.5431], ["N", 0.0, 0.0, 0.5431], ["N", 0.1667, 0.3333, 0.5431], ["N", 0.3333, 0.6667, 0.5431], ["N", 0.3333, 0.1667, 0.5431], ["N", 0.5, 0.5, 0.5431], ["N", 0.6667, 0.8333, 0.5431], ["N", 0.5, 0.0, 0.5431], ["N", 0.6667, 0.3333, 0.5431], ["N", 0.8333, 0.6667, 0.5431], ["N", 0.8333, 0.1667, 0.5431], ["Ga", 0.0, 0.5, 0.5003], ["Ga", 0.1667, 0.8333, 0.5003], ["Ga", 0.0, 0.0, 0.5003], ["Ga", 0.1667, 0.3333, 0.5003], ["Ga", 0.3333, 0.6667, 0.5003], ["Ga", 0.3333, 0.1667, 0.5003], ["Ga", 0.5, 0.5, 0.5003], ["Ga", 0.6667, 0.8333, 0.5003], ["Ga", 0.5, 0.0, 0.5003], ["Ga", 0.6667, 0.3333, 0.5003], ["Ga", 0.8333, 0.6667, 0.5003], ["Ga", 0.8333, 0.1667, 0.5003], ["N", 0.1667, 0.6667, 0.4862], ["N", 0.3333, 1.0, 0.4862], ["N", 0.1667, 0.1667, 0.4862], ["N", 0.3333, 0.5, 0.4862], ["N", 0.5, 0.8333, 0.4862], ["N", 0.5, 0.3333, 0.4862], ["N", 0.6667, 0.6667, 0.4862], ["N", 0.8333, 1.0, 0.4862], ["N", 0.6667, 0.1667, 0.4862], ["N", 0.8333, 0.5, 0.4862], ["N", 0.0, 0.8333, 0.4862], ["N", 1.0, 0.3333, 0.4862], ["Ga", 0.1667, 0.6667, 0.4434], ["Ga", 0.3333, 1.0, 0.4434], ["Ga", 0.1667, 0.1667, 0.4434], ["Ga", 0.3333, 0.5, 0.4434], ["Ga", 0.5, 0.8333, 0.4434], ["Ga", 0.5, 0.3333, 0.4434], ["Ga", 0.6667, 0.6667, 0.4434], ["Ga", 0.8333, 1.0, 0.4434], ["Ga", 0.6667, 0.1667, 0.4434], ["Ga", 0.8333, 0.5, 0.4434], ["Ga", 0.0, 0.8333, 0.4434], ["Ga", 1.0, 0.3333, 0.4434], ["N", 0.0, 0.5, 0.4294], ["N", 0.1667, 0.8333, 0.4294], ["N", 0.0, 0.0, 0.4294], ["N", 0.1667, 0.3333, 0.4294], ["N", 0.3333, 0.6667, 0.4294], ["N", 0.3333, 0.1667, 0.4294], ["N", 0.5, 0.5, 0.4294], ["N", 0.6667, 0.8333, 0.4294], ["N", 0.5, 0.0, 0.4294], ["N", 0.6667, 0.3333, 0.4294], ["N", 0.8333, 0.6667, 0.4294], ["N", 0.8333, 0.1667, 0.4294], ["Ga", 0.0, 0.5, 0.3866], ["Ga", 0.1667, 0.8333, 0.3866], ["Ga", 0.0, 0.0, 0.3866], ["Ga", 0.1667, 0.3333, 0.3866], ["Ga", 0.3333, 0.6667, 0.3866], ["Ga", 0.3333, 0.1667, 0.3866], ["Ga", 0.5, 0.5, 0.3866], ["Ga", 0.6667, 0.8333, 0.3866], ["Ga", 0.5, 0.0, 0.3866], ["Ga", 0.6667, 0.3333, 0.3866], ["Ga", 0.8333, 0.6667, 0.3866], ["Ga", 0.8333, 0.1667, 0.3866], ["N", 0.1667, 0.6667, 0.3726], ["N", 0.3333, 1.0, 0.3726], ["N", 0.1667, 0.1667, 0.3726], ["N", 0.3333, 0.5, 0.3726], ["N", 0.5, 0.8333, 0.3726], ["N", 0.5, 0.3333, 0.3726], ["N", 0.6667, 0.6667, 0.3726], ["N", 0.8333, 1.0, 0.3726], ["N", 0.6667, 0.1667, 0.3726], ["N", 0.8333, 0.5, 0.3726], ["N", 0.0, 0.8333, 0.3726], ["N", 1.0, 0.3333, 0.3726], ["H", 0.3333, 1.0, 0.3503], ["H", 0.1667, 0.1667, 0.3503], ["H", 0.3333, 0.5, 0.3503], ["H", 0.5, 0.8333, 0.3503], ["H", 0.6667, 0.6667, 0.3503], ["H", 0.6667, 0.1667, 0.3503], ["H", 0.8333, 0.5, 0.3503], ["H", 0.0, 0.8333, 0.3503], ["H", 1.0, 0.3333, 0.3503], ["Ga", 0.0035, 0.501, 0.0011], ["Ga", 0.1699, 0.8304, 0.9999], ["Ga", 0.0043, 0.9905, 0.9994], ["Ga", 0.1714, 0.3346, 0.0013], ["Ga", 0.3368, 0.6687, 0.9984], ["Ga", 0.3345, 0.1679, 0.0001], ["Ga", 0.5025, 0.499, 0.9989], ["Ga", 0.6695, 0.8404, 0.9988], ["Ga", 0.4944, 0.9944, 0.0008], ["Ga", 0.6687, 0.3279, 0.9987], ["Ga", 0.838, 0.6622, 0.9991], ["Ga", 0.8421, 0.1653, 0.0021], ["N", 0.1702, 0.6654, 0.0142], ["N", 0.3324, 0.0011, 0.0146], ["N", 0.1653, 0.1649, 0.0139], ["N", 0.3374, 0.5016, 0.0132], ["N", 0.5015, 0.8317, 0.0145], ["N", 0.5052, 0.3342, 0.0135], ["N", 0.6705, 0.6691, 0.012], ["N", 0.8411, 0.998, 0.014], ["N", 0.6691, 0.1613, 0.0131], ["N", 0.8334, 0.4946, 0.0139], ["N", 0.0022, 0.8262, 0.0144], ["N", 0.0054, 0.3348, 0.0152], ["Ga", 0.1675, 0.6669, 0.0567], ["Ga", 0.333, 0.0002, 0.0569], ["Ga", 0.166, 0.1661, 0.0567], ["Ga", 0.3343, 0.501, 0.0564], ["Ga", 0.5002, 0.8328, 0.0567], ["Ga", 0.501, 0.3338, 0.0563], ["Ga", 0.6674, 0.6674, 0.0556], ["Ga", 0.8344, 0.9991, 0.0567], ["Ga", 0.6665, 0.166, 0.0564], ["Ga", 0.833, 0.4993, 0.0565], ["Ga", 0.0002, 0.8321, 0.0567], ["Ga", 0.0009, 0.3339, 0.0574], ["N", 0.0, 0.5, 0.0708], ["N", 0.1667, 0.8333, 0.0708], ["N", 0.0, 0.0, 0.0708], ["N", 0.1667, 0.3333, 0.0708], ["N", 0.3333, 0.6667, 0.0708], ["N", 0.3333, 0.1667, 0.0708], ["N", 0.5, 0.5, 0.0708], ["N", 0.6667, 0.8333, 0.0708], ["N", 0.5, 0.0, 0.0708], ["N", 0.6667, 0.3333, 0.0708], ["N", 0.8333, 0.6667, 0.0708], ["N", 0.8333, 0.1667, 0.0708], ["Ga", 0.0, 0.5, 0.1137], ["Ga", 0.1667, 0.8333, 0.1137], ["Ga", 0.0, 0.0, 0.1137], ["Ga", 0.1667, 0.3333, 0.1137], ["Ga", 0.3333, 0.6667, 0.1137], ["Ga", 0.3333, 0.1667, 0.1137], ["Ga", 0.5, 0.5, 0.1137], ["Ga", 0.6667, 0.8333, 0.1137], ["Ga", 0.5, 0.0, 0.1137], ["Ga", 0.6667, 0.3333, 0.1137], ["Ga", 0.8333, 0.6667, 0.1137], ["Ga", 0.8333, 0.1667, 0.1137], ["N", 0.1667, 0.6667, 0.1277], ["N", 0.3333, 1.0, 0.1277], ["N", 0.1667, 0.1667, 0.1277], ["N", 0.3333, 0.5, 0.1277], ["N", 0.5, 0.8333, 0.1277], ["N", 0.5, 0.3333, 0.1277], ["N", 0.6667, 0.6667, 0.1277], ["N", 0.8333, 1.0, 0.1277], ["N", 0.6667, 0.1667, 0.1277], ["N", 0.8333, 0.5, 0.1277], ["N", 0.0, 0.8333, 0.1277], ["N", 1.0, 0.3333, 0.1277], ["Ga", 0.1667, 0.6667, 0.1705], ["Ga", 0.3333, 1.0, 0.1705], ["Ga", 0.1667, 0.1667, 0.1705], ["Ga", 0.3333, 0.5, 0.1705], ["Ga", 0.5, 0.8333, 0.1705], ["Ga", 0.5, 0.3333, 0.1705], ["Ga", 0.6667, 0.6667, 0.1705], ["Ga", 0.8333, 1.0, 0.1705], ["Ga", 0.6667, 0.1667, 0.1705], ["Ga", 0.8333, 0.5, 0.1705], ["Ga", 0.0, 0.8333, 0.1705], ["Ga", 1.0, 0.3333, 0.1705], ["N", 0.0, 0.5, 0.1845], ["N", 0.1667, 0.8333, 0.1845], ["N", 0.0, 0.0, 0.1845], ["N", 0.1667, 0.3333, 0.1845], ["N", 0.3333, 0.6667, 0.1845], ["N", 0.3333, 0.1667, 0.1845], ["N", 0.5, 0.5, 0.1845], ["N", 0.6667, 0.8333, 0.1845], ["N", 0.5, 0.0, 0.1845], ["N", 0.6667, 0.3333, 0.1845], ["N", 0.8333, 0.6667, 0.1845], ["N", 0.8333, 0.1667, 0.1845], ["Ga", 0.0, 0.5, 0.2273], ["Ga", 0.1667, 0.8333, 0.2273], ["Ga", 0.0, 0.0, 0.2273], ["Ga", 0.1667, 0.3333, 0.2273], ["Ga", 0.3333, 0.6667, 0.2273], ["Ga", 0.3333, 0.1667, 0.2273], ["Ga", 0.5, 0.5, 0.2273], ["Ga", 0.6667, 0.8333, 0.2273], ["Ga", 0.5, 0.0, 0.2273], ["Ga", 0.6667, 0.3333, 0.2273], ["Ga", 0.8333, 0.6667, 0.2273], ["Ga", 0.8333, 0.1667, 0.2273], ["N", 0.1667, 0.6667, 0.2413], ["N", 0.3333, 1.0, 0.2413], ["N", 0.1667, 0.1667, 0.2413], ["N", 0.3333, 0.5, 0.2413], ["N", 0.5, 0.8333, 0.2413], ["N", 0.5, 0.3333, 0.2413], ["N", 0.6667, 0.6667, 0.2413], ["N", 0.8333, 1.0, 0.2413], ["N", 0.6667, 0.1667, 0.2413], ["N", 0.8333, 0.5, 0.2413], ["N", 0.0, 0.8333, 0.2413], ["N", 1.0, 0.3333, 0.2413], ["H", 0.3333, 1.0, 0.2636], ["H", 0.1667, 0.1667, 0.2636], ["H", 0.3333, 0.5, 0.2636], ["H", 0.5, 0.8333, 0.2636], ["H", 0.6667, 0.6667, 0.2636], ["H", 0.6667, 0.1667, 0.2636], ["H", 0.8333, 0.5, 0.2636], ["H", 0.0, 0.8333, 0.2636], ["H", 1.0, 0.3333, 0.2636], ["O", 0.8098, 0.5958, 0.8279], ["O", 0.0377, 0.9672, 0.9599], ["O", 0.0774, 0.9219, 0.7128], ["O", 0.9871, 0.5403, 0.6562], ["Y", 0.8192, 0.1997, 0.796], ["O", 0.3607, 0.9567, 0.7197], ["Y", 0.9017, 0.8364, 0.6804], ["Be", 0.7188, 0.9727, 0.6638], ["O", 0.8493, 0.2077, 0.844], ["O", 0.5337, 0.6533, 0.9039], ["O", 0.7837, 0.8039, 0.854], ["O", 0.3414, 0.2019, 0.6503], ["O", 0.4911, 0.6361, 0.8449], ["O", 0.0088, 0.0518, 0.8343], ["Y", 0.6534, 0.1646, 0.8702], ["O", 0.3069, 0.9746, 0.7815], ["Y", 0.0043, 0.1885, 0.6856], ["Y", 0.4906, 0.1456, 0.7527], ["O", 0.8479, 0.9647, 0.7113], ["O", 0.7113, 0.8403, 0.6534], ["O", 0.2076, 0.5566, 0.8942], ["O", 0.496, 0.1385, 0.9046], ["O", 0.0994, 0.2345, 0.7318], ["Be", 0.1449, 0.9272, 0.9456], ["Y", 0.135, 0.1609, 0.9347], ["O", 0.6169, 0.9474, 0.841], ["O", 0.2112, 0.0022, 0.9156], ["Y", 0.8367, 0.4669, 0.9319], ["Be", 0.6946, 0.9256, 0.715], ["Y", 0.2065, 0.1532, 0.8656], ["Y", 0.6723, 0.0696, 0.9393], ["O", 0.6057, 0.0584, 0.7747], ["O", 0.3102, 0.2769, 0.6976], ["Y", 0.679, 0.1935, 0.6803], ["O", 0.0209, 0.0187, 0.6555], ["O", 0.8349, 0.6412, 0.9589], ["Y", 0.9711, 0.4767, 0.7218], ["O", 0.1524, 0.3465, 0.9591], ["O", 0.7968, 0.4895, 0.7], ["Be", 0.9927, 0.5049, 0.7795], ["Y", 0.8431, 0.0208, 0.8659], ["O", 0.8775, 0.1854, 0.9614], ["O", 0.3247, 0.7937, 0.8485], ["O", 0.6879, 0.365, 0.6526], ["O", 0.4733, 0.9717, 0.961], ["O", 0.4798, 0.7872, 0.7868], ["O", 0.4286, 0.601, 0.7018], ["O", 0.8837, 0.2754, 0.7017], ["Be", 0.2413, 0.2377, 0.7277], ["O", 0.2447, 0.1793, 0.8062], ["O", 0.6844, 0.8709, 0.9588], ["O", 0.983, 0.622, 0.7624], ["O", 0.1541, 0.8259, 0.6567], ["Y", 0.6452, 0.7942, 0.8135], ["O", 0.5005, 0.5068, 0.9579], ["Be", 0.8979, 0.523, 0.8324], ["Y", 0.4094, 0.8058, 0.6962], ["Y", 0.3695, 0.4539, 0.8192], ["Y", 0.4877, 0.3102, 0.9298], ["O", 0.3035, 0.4033, 0.7706], ["O", 0.1671, 0.323, 0.6542], ["Y", 0.1523, 0.8322, 0.7451], ["Y", 0.4814, 0.7905, 0.8776], ["O", 0.8318, 0.3061, 0.9012], ["O", 0.347, 0.8562, 0.9112], ["O", 0.993, 0.5519, 0.8587], ["Be", 0.1069, 0.6797, 0.6714], ["Y", 0.1681, 0.7455, 0.8786], ["Y", 0.0316, 0.3767, 0.8716], ["O", 0.1407, 0.9139, 0.8568], ["O", 0.8113, 0.1238, 0.652], ["O", 0.7371, 0.3489, 0.7521], ["O", 0.0254, 0.2069, 0.7867], ["O", 0.4983, 0.3109, 0.7881], ["O", 0.9945, 0.4672, 0.961], ["O", 0.7687, 0.958, 0.779], ["O", 0.5346, 0.1605, 0.831], ["O", 0.4751, 0.3644, 0.8447], ["O", 0.3124, 0.3138, 0.9065], ["Be", 0.1228, 0.3313, 0.7634], ["O", 0.6654, 0.3095, 0.9578], ["Be", 0.3556, 0.0039, 0.9117], ["Y", 0.636, 0.5728, 0.8658], ["O", 0.6823, 0.5062, 0.9076], ["Be", 0.6877, 0.4006, 0.7259], ["Be", 0.3942, 0.5746, 0.6693], ["O", 0.4415, 0.4782, 0.653], ["Y", 0.3265, 0.5231, 0.928], ["O", 0.1516, 0.6783, 0.704], ["Be", 0.004, 0.3346, 0.9585], ["Be", 0.295, 0.3048, 0.6636], ["Y", 0.7227, 0.5015, 0.7816], ["Be", 0.336, 0.8277, 0.9477], ["O", 0.6348, 0.9738, 0.6905], ["O", 0.0593, 0.4332, 0.7622], ["O", 0.1685, 0.3216, 0.8402], ["Y", 0.4886, 0.6016, 0.7486], ["O", 0.8075, 0.6393, 0.6549], ["O", 0.6149, 0.5013, 0.7336], ["Y", 0.4372, 0.9364, 0.813], ["O", 0.3364, 0.6858, 0.9582], ["Y", 0.6824, 0.6887, 0.9392], ["Y", 0.9757, 0.8418, 0.8276], ["Y", 0.9653, 0.025, 0.7549], ["Be", 0.2152, 0.0476, 0.7851], ["Be", 0.0999, 0.1897, 0.8153], ["O", 0.5986, 0.6055, 0.7893], ["O", 0.3471, 0.6711, 0.655], ["Be", 0.8286, 0.5106, 0.6653], ["O", 0.0546, 0.9223, 0.7807], ["O", 0.467, 0.0171, 0.6572], ["Y", 0.2826, 0.0339, 0.6824], ["O", 0.0304, 0.1496, 0.8923], ["O", 0.8891, 0.432, 0.8052], ["O", 0.668, 0.9933, 0.8963], ["O", 0.5773, 0.8338, 0.7357], ["O", 0.2808, 0.1617, 0.7518], ["Be", 0.603, 0.913, 0.7668], ["Y", 0.5555, 0.4329, 0.6867], ["Be", 0.4914, 0.2667, 0.8218], ["O", 0.3256, 0.1928, 0.9611], ["O", 0.1926, 0.8326, 0.9596], ["O", 0.5565, 0.2544, 0.7089], ["Be", 0.3377, 0.2738, 0.7776]]}, "definitions": "The barrier for holes is the channel's valence edge less the insulator's, and that for electrons is the insulator's conduction edge less the channel's. By our own rule, the glass's valence edge passes over one filled level for every 20 anions, which in oxides usually puts it 0.2 to 0.7 eV under the highest, and with nitrogen can put it further. Its conduction edge passes over up to as many empty levels that are spread over fewer than ten atoms.", "run_times": ["r²SCAN and HSE06 on the channel's crystal (4 atoms): 11 s on 16 vCPUs (Intel Xeon).", "melt, quench and vibrations of the glass with PET-MAD, 6 runs (115 atoms): 3,031 to 3,134 s each on 4 vCPUs (AMD EPYC).", "r²SCAN relaxation of the glass in the DFT code, 6 runs (115 atoms): 94 to 575 s each on 16 vCPUs (AMD EPYC, Intel Xeon).", "levels of the glass in the DFT code, once with HSE06 and twice with dielectric-dependent PBE0, 6 runs (115 atoms): 187 to 398 s each on 16 vCPUs (AMD EPYC, Intel Xeon).", "melt and quench of the insulator on the channel with PET-MAD, 10 runs (292 atoms): 877 to 1,833 s each on 16 vCPUs (AMD EPYC, Intel Xeon).", "r²SCAN relaxation of the stack in the DFT code, 10 runs (382 atoms): 341 to 875 s each on 16 vCPUs (AMD EPYC, Intel Xeon)."]}